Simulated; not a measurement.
{"property": "adsorption energy", "adsorbate": "HCOOH", "adsorbate_name": "formic acid", "adsorbate_formula": "CH2O2", "surface": "a free monolayer of WS₂", "series": ["Adsorption of HCOOH on layered materials, changing the material"], "definition": "The energy of the slab with one adsorbate, less those of the relaxed clean slab and the free adsorbate, so that a negative one means binding. It has no zero-point, thermal or spin–orbit term.", "method": "Plane-wave PAW DFT, with a dipole correction and Gaussian smearing of 0.01 eV, extrapolated to none. r²SCAN+rVV10 relaxed the slabs at a cutoff of 570 eV with a shifted 2×2 mesh. rev-vdW-DF2, RPBE-D3, HSE06-D3 and ωB97M-V are self-consistent single points on those structures, at 510 eV (570 for ωB97M-V). D3 is the dftd3 library's, with zero damping for RPBE and Becke–Johnson damping for HSE06. The free adsorbate is in a box, at Γ. The DFT code's cutoffs are the middle of a smooth edge, and its single points have its search for lower electronic states. The slab's runs have no spin, and that with the adsorbate was tested for a magnetic state.", "slab": "The sheet has the bulk crystal's lattice, and one atom is held so that it can't drift. Its cell has 32 S and 16 W, and one adsorbate on one side, which is 0.72 per nm².", "search": "The learned potential PET-MAD with D3 proposed poses from 80 starts and 48 further moves. DFT took a few steps in 10 trials, and went on to relax 4. The search was for the whole molecule, and didn't look for its reactions, whose products may lie much lower. Starts were put in contact, so a barrier may lie between the gas and a structure here.", "known_errors": "Against 9 measured energies of hydrocarbons, N₂ and CO on graphite or graphene, r²SCAN+rVV10 passed our check. It missed them by 0.01 eV on average (3% of their mean), and changes between like cases by 0.02 eV (7%). The other methods' errors in the energies were 6% in rev-vdW-DF2 and 6% in RPBE-D3. No other layered crystal was checked, so this case counts as unchecked. In 76 adsorptions of molecules on silicon and, less often, its oxide and nitride, mostly weak ones, the mean differences from our values corrected to CCSD(T) were 8% (0.05 eV) for r²SCAN+rVV10, 10% for rev-vdW-DF2, 12% for ωB97M-V, 15% for RPBE-D3 and 17% for HSE06-D3. In 70 random cases, two searches that were at least as thorough as this one differed by over 0.05 eV in five (by up to 1.2 eV, or about 50%), and in a sixth only one of them found a minimum with the molecule whole. So a lower structure is missed in a few per cent or more. In 25 cases, 1.3 to 2 times the area moved the energy by 0.02 eV on average (1%), and 0.19 at most. In 27 cases on nine crystalline faces, a slab half as thick again moved it by 0.01 eV on average (1%) and 0.08 at most, but on rutile TiO₂(110) the thickness moved it by up to 0.3 eV (12%).", "adsorption_energy_eV": {"r²SCAN+rVV10": -0.24, "rev-vdW-DF2": -0.22, "RPBE-D3": -0.24, "HSE06-D3": -0.3, "ωB97M-V": -0.25}, "agreement": "The 5 functionals agree on the sign. They span 0.08 eV, or 33% of r²SCAN+rVV10's value.", "in_r²SCAN+rVV10": {"geometry": {"about": "A bond here is a distance within 0.4 Å of the sum of two covalent radii, or 0.3 Å with H.", "binding": "No atom of it is within bonding distance of the surface. It donates 1 hydrogen bond.", "hydrogen_bonds_ang": [{"adsorbate O–H···S": 2.49}], "height_of_its_lowest_O_over_the_outermost_S_ang": 2.92, "its_most_changed_bonds_free_and_adsorbed_ang": {"O–H": [[0.97, 0.975]], "C–O": [[1.343, 1.338], [1.197, 1.201]], "C–H": [[1.098, 1.099]]}, "largest_move_in_the_slab_but_for_H_ang": {"W": 0.01}, "shortest_distance_to_its_periodic_images_ang": 10.47}, "parts_of_the_energy_eV": {"straining_the_slab": 0.0, "straining_the_adsorbate": 0.0, "joining_the_two_in_those_shapes": -0.24}, "rVV10's_term_within_the_whole_eV": -0.14, "bader_charges_e": {"net_on_the_adsorbate's_atoms": -0.02, "at_its_closest_bonds_before_and_after": {"adsorbate H (which had bonds to 1 O)": [0.59, 0.59], "surface S (which had bonds to 3 W)": [-0.73, -0.77]}}, "dipole_of_the_free_adsorbate_debye": 1.55, "shift_of_the_vacuum_level_on_adsorption_eV": -0.04, "vibrations": {"about": "Harmonic and unscaled. The slab is fixed. Modes against the surface are rough, and those under 100 cm⁻¹ aren't listed.", "free_per_cm": [3706, 3030, 1809, 1400, 1300, 1117, 1044, 693, 631], "adsorbed_per_cm": [3580, 3023, 1787, 1402, 1313, 1131, 1045, 725, 640], "change_of_zero_point_energy_on_adsorption_eV": 0.01}, "structure": {"about": "In Å, from the slab's nearest atom, with z along the outward normal.", "cell_ang": [[12.682, 0.0, 0.0], [-6.341, 10.983, 0.0], [0.0, 0.0, 20.0]], "adsorbate": ["O -1.31 0.84 3.07", "C -2.04 -0.21 3.46", "O -2.04 -1.29 2.92", "H -0.79 0.57 2.29", "H -2.65 0.05 4.33"], "nearest_atoms_of_the_slab": ["S 0.00 0.00 0.00", "S -1.59 2.75 0.00", "S -1.59 -2.75 0.01", "S -3.17 0.00 0.00", "W -1.59 0.92 -1.56", "S 1.58 2.75 0.01", "S -4.75 -2.75 0.01", "W 1.59 0.92 -1.56", "W 0.00 -1.84 -1.55", "S 3.17 0.00 0.01"]}}, "orbital_levels_from_the_vacuum_eV": {"about": "A thin slab's edges differ from a thick crystal's, and may be those of either face. An empty level within 1.2 eV of the vacuum is left out.", "r²SCAN+rVV10": {"clean_slab_over_the_whole_zone": {"highest_filled": -5.95, "lowest_empty": -3.98}, "free_adsorbate": {"highest_filled": -7.23}, "clean_slab_on_the_mesh": {"highest_filled": -6.01, "lowest_empty": -3.9}, "with_the_adsorbate_on_the_mesh": {"highest_filled": -5.96, "lowest_empty": -3.86, "shares_of_those_on_the_adsorbate": [0.01, 0.0]}}, "HSE06": {"clean_slab_over_the_whole_zone": {"highest_filled": -6.12, "lowest_empty": -3.79}, "free_adsorbate": {"highest_filled": -8.21}, "clean_slab_on_the_mesh": {"highest_filled": -6.19, "lowest_empty": -3.69}, "with_the_adsorbate_on_the_mesh": {"highest_filled": -6.15, "lowest_empty": -3.66, "shares_of_those_on_the_adsorbate": [0.0, 0.0]}}}, "runs_below": "They are those on the slab with its adsorbate, and any that ran out of memory. The references' had like inputs, and are left out with their warnings. The first steps were stopped after six on purpose, which the DFT code can call a failure.", "run_times": ["search for poses with the learned potential PET-MAD-S 1.6.0 and D3 (53 atoms): 660 s on 16 vCPUs (Intel Xeon).", "r²SCAN+rVV10 first steps from several poses in the DFT code, 3 runs (53 atoms): 273 to 773 s each on 8 vCPUs (AMD EPYC, Intel Xeon).", "r²SCAN+rVV10 relaxation, 4 runs (53 atoms): 184 to 503 s each on 8 vCPUs (AMD EPYC, Intel Xeon).", "r²SCAN+rVV10 forces at displaced structures, for vibrations, in the DFT code (53 atoms): 1,393 s on 8 vCPUs (Intel Xeon).", "r²SCAN+rVV10 single point, 2 runs (53 atoms): 341 to 448 s each on 8 vCPUs (AMD EPYC, Intel Xeon).", "rev-vdW-DF2 and RPBE single points (53 atoms): 65 s on 8 vCPUs (Intel Xeon).", "HSE06 single point (53 atoms): 1,847 s on 8 vCPUs (Intel Xeon).", "run in the DFT code that needed more memory: 3,423 s on 8 vCPUs (Intel Xeon).", "ωB97M-V single point (53 atoms): 1,334 s on 16 vCPUs (AMD EPYC)."]}